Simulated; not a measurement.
{"formula": "YMgRu", "space_group": "P-62m", "property": "Bader charges", "method": {"name": "r²SCAN, with Bader's analysis of the density", "program": "our DFT code", "known_error": "In our tests on over 100 crystals, our DFT code's and VASP's mean charges of an element differed by 0.01 e in the median, and by about 0.3 e at most, in perchlorates, where our DFT code's match a calculation with all the electrons."}, "notes": ["Sites are numbered by element in the order of the structure's list, and are given only where an element's atoms differ by 0.05 e or more.", "A Bader charge is not an oxidation state: in a salt it's usually smaller, and in an alloy it also counts how the atoms share the space.", "Our own script averages the atoms' charges, and gives any maximum of the density on a bond between two like atoms of a non-metal or metalloid to those atoms.", "Electrons between the atoms, as in an electride, count as an atom's unless the density has a maximum there."], "values": {"mean_charges_e": {"Y": 1.5, "Mg": 1.42, "Ru": -2.92}, "charges_of_unlike_sites_e": {"Ru1": -3.36, "Ru2": -2.7}, "mean_basin_volumes_Å3": {"Y": 16.5, "Mg": 6.8, "Ru": 37.5}}, "structure": {"cell": {"a": 7.147, "c": 4.124}, "sites": [["Y", "3f", 0.4165, 0, 0], ["Mg", "3g", 0.7592, 0, 0.5], ["Ru", "1a", 0, 0, 0], ["Ru", "2d", "1/3", "2/3", 0.5]], "relaxed_in": "r²SCAN", "starting_structure": "a calculated one from the Open Quantum Materials Database"}, "ground_state": {"method": "r²SCAN", "program": "our DFT code", "energy_above_hull_meV_per_atom": 55, "magnetic_order": "none"}, "run_times": {"this_property": ["Our DFT code, r²SCAN single point with Bader charges (9 atoms, 588 k-points): 24 s on 4 vCPUs (AMD EPYC)."]}}